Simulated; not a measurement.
{"formula": "La2W2N5", "space_group": "P4/mmm", "property": "electric field gradients and quadrupole couplings", "method": {"name": "r²SCAN", "program": "dft", "known_error": "In our tests on 74 crystals, 83 quadrupole couplings of various elements lay typically 10% from the measured ones, and within 25% four times in five, though small ones can be far off."}, "notes": ["The gradients are for atoms at rest. Vzz is the tensor's principal value of largest size. A coupling is the size of eQVzz/h, for the isotope's tabulated quadrupole moment Q (Stone, IAEA, INDC(NDS)-0833, 2021). A site's number counts its element's sites in the structure's order.", "Spin–orbit coupling is left out, which can move the gradients at and beside W. In our tests it moved some heavy elements' by next to nothing, and Bi's in Bi₂Se₃ by over half.", "We haven't compared a gradient at W with measurement, so the known error doesn't cover it."], "caution": "Some of these results are doubtful; see the notes after them.", "values": {"sites": {"La1": {"Vzz_1e21_V_per_m2": -1.66, "asymmetry": 0.0, "isotope": "139La", "quadrupole_coupling_size_MHz": 8.27, "highest_NQR_line_MHz": 1.77}, "La2": {"Vzz_1e21_V_per_m2": -1.86, "asymmetry": 0.0, "isotope": "139La", "quadrupole_coupling_size_MHz": 9.25, "highest_NQR_line_MHz": 1.98}, "W": {"Vzz_1e21_V_per_m2": 35.4, "asymmetry": 0.0}, "N1": {"Vzz_1e21_V_per_m2": 0.23, "asymmetry": 0.0, "Vzz_axis": "along c (towards a neighbouring W)", "isotope": "14N", "quadrupole_coupling_size_MHz": 0.116, "highest_NQR_line_MHz": 0.087}, "N2": {"Vzz_1e21_V_per_m2": 2.93, "asymmetry": 0.47, "Vzz_axis": "along c", "isotope": "14N", "quadrupole_coupling_size_MHz": 1.45, "highest_NQR_line_MHz": 1.26}}}, "structure": {"cell": {"a": 4.01, "c": 7.61}, "sites": [["La", "1a", 0, 0, 0], ["La", "1b", 0, 0, 0.5], ["W", "2h", 0.5, 0.5, 0.2527], ["N", "1c", 0.5, 0.5, 0], ["N", "4i", 0, 0.5, 0.27]], "relaxed_in": "r²SCAN", "starting_structure": "a calculated one from the Alexandria database"}, "ground_state": {"method": "r²SCAN", "program": "dft", "energy_above_hull_meV_per_atom": 5, "magnetic_order": "none"}, "notes_on_the_results": {"notes": ["By Löwdin's projections, N1's p orbital along the axis of Vzz holds 1.33 electrons, and the two across it 1.38 each on average; N2's p orbital along the axis of Vzz holds 1.33 electrons, and the two across it 1.42 each on average. These counts move charge from anions to cations, so they compare only between sites with like neighbours, and to about 0.03 electron. In our tests an imbalance of under 0.2 electron followed the gradient poorly.", "At La1, La2 and W, a coarser mesh of k-points may change the gradient by up to a quarter, or by 0.04 × 10²¹ V/m² where it is small."]}, "run_times": {"this_property": ["r²SCAN single point with electric field gradients (9 atoms, 3,150 k-points): 11 s on 16 vCPUs (AMD EPYC).", "r²SCAN single point with electric field gradients (9 atoms, 1,452 k-points): 23 s on 4 vCPUs (AMD EPYC).", "r²SCAN single point (9 atoms, 720 k-points): 19 s on 4 vCPUs (AMD EPYC).", "Together these used 5.7 vCPU-minutes."]}}